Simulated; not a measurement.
{"material": "amorphous Nb₀.₉Hf₀.₁O₂.₁N₀.₂₃ on Si", "family": "amorphous insulators on silicon, germanium and other cubic channels", "design": {"channel": "Si", "host": "Nb", "guest": "Hf", "share": 0.1, "nitrogen": 0.1}, "what": "one periodic stack of amorphous Nb₀.₉Hf₀.₁O₂.₁N₀.₂₃ and Si(001), with two interfaces", "formula": "Hf3Nb29N9O81Si88", "method": "A stack is periodic, with two abrupt interfaces on Si(001), and has no native oxide, interlayer, hydrogen or fixed charge. The insulator has just enough extra anions to take the electrons of the faces' cut bonds. The insulator was melted and quenched between the faces by the learned potential PET-MAD, with every mass set to 25 u, under restraints that keep the channel whole, its back bonds free of anions, the anions apart and the film unpolarised. Then r²SCAN relaxed it for up to about eight steps at one k-point, with the channel's inner planes held, and lined up the two sides by the potentials at their atoms. The insulator's edges are medians over 6 cells of the glass alone, which PET-MAD quenched and r²SCAN relaxed. They are from PBE0 with 1/ε∞ of exact exchange, in one snapshot of PET-MAD's zero-point and 300 K vibrations. The channel's edges are HSE06's at r²SCAN's lattice, with the valence edge raised as spin–orbit coupling raises r²SCAN's. The code is our DFT code, but for the channel's lattice and spin–orbit shift and the glass's ε∞, which are VASP's.", "check_against_measurements": {"summary": "This method failed its check, against internal photoemission from one group on 12 channels and photoemission from seven groups on silicon. Between channels, a change in the insulator's conduction edge over the channel's valence edge was 0.68 eV off (root mean square), where 0.5 was allowed and predicting no change gives 0.70. A change of insulator was 0.69 eV off for electrons, against 0.64, and 0.87 for holes, against 0.92. Without silica, both were about twice as far off as predicting no change. Against internal photoemission, the conduction edges of insulators other than silica lay 0.5 eV too low on silicon, on average, and 0.5 eV too high on germanium. Barriers for holes were 0.7 eV too high on average, and Al₂O₃'s and HfO₂'s on silicon 0.9 to 2.3 eV too high. Nine of the alloy channels weren't compared, SiGe among them. The channel's gap, which the barrier for electrons subtracts, is unchecked, as are the density, the permittivity and the bonds.", "properties": {}}, "caveats": ["The potential feels no long-range field, and it sets where the ions near the interface end up, and so the interface's dipole. Melting eight pairs again in r²SCAN moved their mean barriers by up to 0.7 eV, and the standard errors leave that out.", "A stack has a gap if r²SCAN gives it over 0.3 eV at its one k-point. The others are averaged in, and the mean is unsound if they are the majority.", "By our own rule, a cell is partly crystallised if its cations' strongest Bragg peak is over half a perfect crystal's. Glassy ones have 0.15 to 0.4 of it, and some lie between.", "The hybrid's gaps of these glasses can miss those of real films by about 2 eV either way. Silica's is 9.9 eV against a measured 8.9 (Afanas'ev and Stesmans, 2000)."], "this_stack": {"electron_barrier_ev": null, "hole_barrier_ev": null, "r2scan_gap_at_one_k_point_ev": 0.024}, "mean_of_all_stacks": {"electron_barrier_ev": null, "hole_barrier_ev": null, "percent_with_a_gap": 10.0}, "partly_crystallised": false, "strongest_bragg_peak_of_the_cations": 0.261, "mean_atom_of_the_channel_faces": {"bonds_to_insulator_anions": 2.0, "bonds_to_insulator_cations": 0.0, "bonds_along_the_face": 0.0, "share_with_under_four_bonds": 0.0}, "largest_force_left_ev_angstrom": 0.177, "quench_ps": 14.1, "structure_from_learned_potential": {"lattice_angstrom": [[10.88, 0.0, 0.0], [0.0, 10.88, 0.0], [0.0, 0.0, 33.094]], "sites_fractional": [["Si", 0.9899, 0.976, 0.4106], ["Si", 0.2816, 0.2618, 0.4095], ["Si", 0.0278, 0.5178, 0.4199], ["Si", 0.2202, 0.7368, 0.4118], ["Si", 0.5233, 0.0401, 0.4122], ["Si", 0.7338, 0.2276, 0.4193], ["Si", 0.471, 0.4773, 0.4107], ["Si", 0.7687, 0.7936, 0.4093], ["Si", 0.1262, 0.3745, 0.3743], ["Si", 0.3853, 0.1307, 0.3655], ["Si", 0.1209, 0.8703, 0.3663], ["Si", 0.3705, 0.6288, 0.3718], ["Si", 0.631, 0.3736, 0.3743], ["Si", 0.877, 0.1291, 0.374], ["Si", 0.6224, 0.8904, 0.3691], ["Si", 0.8758, 0.6254, 0.3764], ["Si", 0.0011, 0.2517, 0.3314], ["Si", 0.2517, 0.0009, 0.3287], ["Si", 0.9941, 0.7434, 0.3286], ["Si", 0.2479, 0.5001, 0.3302], ["Si", 0.5092, 0.2582, 0.3278], ["Si", 0.7549, 0.0075, 0.3291], ["Si", 0.5005, 0.7522, 0.3304], ["Si", 0.7515, 0.5023, 0.3321], ["Si", 0.125, 0.125, 0.2877], ["Si", 0.375, 0.375, 0.2877], ["Si", 0.125, 0.625, 0.2877], ["Si", 0.375, 0.875, 0.2877], ["Si", 0.625, 0.125, 0.2877], ["Si", 0.875, 0.375, 0.2877], ["Si", 0.625, 0.625, 0.2877], ["Si", 0.875, 0.875, 0.2877], ["Si", 0.0, 0.0, 0.2466], ["Si", 0.25, 0.25, 0.2466], ["Si", 0.0, 0.5, 0.2466], ["Si", 0.25, 0.75, 0.2466], ["Si", 0.5, 0.0, 0.2466], ["Si", 0.75, 0.25, 0.2466], ["Si", 0.5, 0.5, 0.2466], ["Si", 0.75, 0.75, 0.2466], ["Si", 0.125, 0.375, 0.2055], ["Si", 0.375, 0.125, 0.2055], ["Si", 0.125, 0.875, 0.2055], ["Si", 0.375, 0.625, 0.2055], ["Si", 0.625, 0.375, 0.2055], ["Si", 0.875, 0.125, 0.2055], ["Si", 0.625, 0.875, 0.2055], ["Si", 0.875, 0.625, 0.2055], ["Si", 0.0, 0.25, 0.1644], ["Si", 0.25, 0.0, 0.1644], ["Si", 0.0, 0.75, 0.1644], ["Si", 0.25, 0.5, 0.1644], ["Si", 0.5, 0.25, 0.1644], ["Si", 0.75, 0.0, 0.1644], ["Si", 0.5, 0.75, 0.1644], ["Si", 0.75, 0.5, 0.1644], ["Si", 0.125, 0.125, 0.1233], ["Si", 0.375, 0.375, 0.1233], ["Si", 0.125, 0.625, 0.1233], ["Si", 0.375, 0.875, 0.1233], ["Si", 0.625, 0.125, 0.1233], ["Si", 0.875, 0.375, 0.1233], ["Si", 0.625, 0.625, 0.1233], ["Si", 0.875, 0.875, 0.1233], ["Si", 0.0001, 0.994, 0.0825], ["Si", 0.2505, 0.2525, 0.0809], ["Si", 0.9983, 0.4991, 0.0799], ["Si", 0.2488, 0.7518, 0.0814], ["Si", 0.4953, 0.0007, 0.082], ["Si", 0.7496, 0.2519, 0.0823], ["Si", 0.4989, 0.497, 0.0824], ["Si", 0.7565, 0.7467, 0.0816], ["Si", 0.1268, 0.376, 0.0382], ["Si", 0.3689, 0.123, 0.0388], ["Si", 0.1209, 0.8718, 0.0385], ["Si", 0.3705, 0.6187, 0.0423], ["Si", 0.6224, 0.3737, 0.0401], ["Si", 0.8692, 0.1158, 0.044], ["Si", 0.627, 0.874, 0.0446], ["Si", 0.873, 0.6206, 0.0358], ["Si", 0.0027, 0.2297, 0.0048], ["Si", 0.2113, 0.0286, 0.9981], ["Si", 0.0277, 0.7197, 0.9954], ["Si", 0.241, 0.5151, 0.9948], ["Si", 0.5239, 0.2216, 0.0004], ["Si", 0.7282, 0.0112, 0.0009], ["Si", 0.5095, 0.7386, 0.0067], ["Si", 0.7093, 0.525, 0.9968], ["Nb", 0.4748, 0.0803, 0.8454], ["N", 0.0849, 0.9843, 0.7034], ["N", 0.6252, 0.131, 0.4334], ["Nb", 0.1346, 0.3592, 0.8687], ["Nb", 0.8955, 0.364, 0.6795], ["Nb", 0.9372, 0.5514, 0.8354], ["O", 0.9778, 0.7674, 0.9516], ["O", 0.9926, 0.2468, 0.7103], ["O", 0.5951, 0.1829, 0.6628], ["O", 0.6651, 0.3822, 0.5098], ["O", 0.7232, 0.3968, 0.673], ["N", 0.825, 0.2342, 0.888], ["O", 0.0363, 0.3915, 0.9151], ["O", 0.0801, 0.1851, 0.8572], ["O", 0.1291, 0.6271, 0.4279], ["O", 0.4242, 0.6066, 0.6829], ["O", 0.6117, 0.4663, 0.7415], ["O", 0.9965, 0.4602, 0.4651], ["O", 0.842, 0.5233, 0.5438], ["N", 0.305, 0.407, 0.8601], ["Nb", 0.6412, 0.6274, 0.4788], ["Nb", 0.8967, 0.9012, 0.6024], ["O", 0.0806, 0.0039, 0.4491], ["Nb", 0.7229, 0.1039, 0.7654], ["O", 0.2754, 0.1695, 0.7185], ["O", 0.4185, 0.2945, 0.5415], ["Nb", 0.387, 0.0862, 0.7516], ["Nb", 0.0898, 0.8519, 0.6687], ["O", 0.6215, 0.0815, 0.8147], ["N", 0.6022, 0.6354, 0.9802], ["Nb", 0.6048, 0.3128, 0.7056], ["O", 0.1068, 0.1619, 0.6372], ["O", 0.44, 0.3655, 0.7013], ["Hf", 0.7311, 0.6195, 0.5783], ["O", 0.8645, 0.1078, 0.8003], ["Nb", 0.3769, 0.5065, 0.7308], ["O", 0.4068, 0.4525, 0.7841], ["O", 0.1145, 0.5521, 0.8647], ["O", 0.2513, 0.8235, 0.451], ["O", 0.8968, 0.0636, 0.5822], ["O", 0.5846, 0.6045, 0.8202], ["O", 0.4596, 0.8875, 0.8217], ["Nb", 0.3798, 0.3433, 0.9145], ["O", 0.4734, 0.221, 0.8758], ["O", 0.1039, 0.1298, 0.9873], ["O", 0.2642, 0.6681, 0.739], ["O", 0.0069, 0.3904, 0.8271], ["Hf", 0.7206, 0.8061, 0.6781], ["O", 0.4778, 0.2765, 0.9577], ["N", 0.782, 0.9412, 0.9589], ["O", 0.8373, 0.782, 0.5697], ["O", 0.627, 0.1178, 0.9897], ["O", 0.7179, 0.9523, 0.628], ["Nb", 0.6077, 0.6257, 0.9195], ["Nb", 0.1196, 0.1469, 0.6915], ["O", 0.9089, 0.9744, 0.8804], ["Nb", 0.5835, 0.3374, 0.5542], ["O", 0.5383, 0.846, 0.6796], ["O", 0.8805, 0.8816, 0.4258], ["O", 0.844, 0.5019, 0.8791], ["Nb", 0.7055, 0.1234, 0.6259], ["Nb", 0.4005, 0.7691, 0.6984], ["O", 0.4208, 0.989, 0.4453], ["O", 0.9749, 0.7265, 0.8514], ["O", 0.0543, 0.7094, 0.6988], ["Nb", 0.2552, 0.9989, 0.4635], ["O", 0.4404, 0.9807, 0.8948], ["Nb", 0.6636, 0.604, 0.769], ["O", 0.6124, 0.4668, 0.5879], ["Nb", 0.8651, 0.3663, 0.9208], ["Nb", 0.3643, 0.7854, 0.7937], ["O", 0.3115, 0.4657, 0.9546], ["Nb", 0.3029, 0.1641, 0.5549], ["O", 0.6806, 0.7688, 0.45], ["O", 0.2129, 0.4481, 0.7246], ["O", 0.656, 0.1931, 0.5763], ["O", 0.543, 0.1625, 0.7421], ["O", 0.372, 0.373, 0.4255], ["O", 0.0626, 0.6106, 0.787], ["O", 0.2376, 0.2592, 0.9134], ["O", 0.9079, 0.2912, 0.9722], ["N", 0.3546, 0.1148, 0.8048], ["O", 0.4791, 0.6881, 0.7542], ["O", 0.3595, 0.1041, 0.599], ["Nb", 0.1519, 0.7224, 0.8513], ["O", 0.7753, 0.5441, 0.4656], ["O", 0.9685, 0.3854, 0.6298], ["O", 0.2176, 0.7966, 0.8975], ["O", 0.1493, 0.2319, 0.5635], ["O", 0.1368, 0.6209, 0.9842], ["O", 0.2762, 0.0238, 0.5185], ["O", 0.7248, 0.7164, 0.7305], ["O", 0.0677, 0.8799, 0.6103], ["O", 0.371, 0.9104, 0.7427], ["O", 0.469, 0.7244, 0.9105], ["Nb", 0.852, 0.8486, 0.9201], ["N", 0.7305, 0.7312, 0.9033], ["O", 0.5087, 0.5487, 0.4534], ["O", 0.7333, 0.9792, 0.7311], ["O", 0.2516, 0.1725, 0.4482], ["O", 0.752, 0.253, 0.7358], ["O", 0.9193, 0.295, 0.5387], ["O", 0.72, 0.6801, 0.6365], ["O", 0.2564, 0.9745, 0.9549], ["O", 0.9554, 0.4904, 0.712], ["O", 0.1997, 0.8347, 0.8086], ["Hf", 0.987, 0.2302, 0.5918], ["O", 0.8158, 0.5635, 0.7933], ["Nb", 0.8631, 0.4033, 0.4987], ["Nb", 0.4286, 0.5183, 0.8381], ["Nb", 0.3609, 0.8645, 0.925], ["O", 0.5181, 0.4838, 0.8911], ["O", 0.618, 0.6671, 0.5332], ["O", 0.7368, 0.473, 0.95], ["O", 0.4289, 0.8295, 0.9774], ["Nb", 0.0977, 0.582, 0.7348], ["O", 0.8986, 0.8542, 0.6604], ["Nb", 0.9196, 0.1277, 0.8553], ["N", 0.3255, 0.6548, 0.8338], ["O", 0.8138, 0.2911, 0.456], ["O", 0.2661, 0.8207, 0.6669], ["O", 0.8471, 0.1959, 0.6441]]}, "structure_after_r2scan": {"lattice_angstrom": [[10.88, 0.0, 0.0], [0.0, 10.88, 0.0], [0.0, 0.0, 33.094]], "sites_fractional": [["Si", 0.9907, 0.9757, 0.4088], ["Si", 0.2842, 0.2649, 0.4092], ["Si", 0.0293, 0.521, 0.4153], ["Si", 0.2208, 0.7386, 0.4107], ["Si", 0.5193, 0.036, 0.4099], ["Si", 0.7324, 0.2209, 0.4149], ["Si", 0.4733, 0.4817, 0.4123], ["Si", 0.7731, 0.788, 0.4102], ["Si", 0.128, 0.3736, 0.3733], ["Si", 0.384, 0.1327, 0.3645], ["Si", 0.1224, 0.8708, 0.3652], ["Si", 0.3724, 0.6298, 0.3722], ["Si", 0.6302, 0.3769, 0.3748], ["Si", 0.8789, 0.1257, 0.3718], ["Si", 0.6227, 0.8835, 0.3705], ["Si", 0.8757, 0.6249, 0.3751], ["Si", 0.0018, 0.2514, 0.3304], ["Si", 0.2521, 0.0019, 0.3282], ["Si", 0.9944, 0.7438, 0.3281], ["Si", 0.2499, 0.501, 0.3301], ["Si", 0.5102, 0.2599, 0.3278], ["Si", 0.7524, 0.0031, 0.3292], ["Si", 0.501, 0.7512, 0.3301], ["Si", 0.751, 0.5016, 0.3315], ["Si", 0.125, 0.125, 0.2877], ["Si", 0.375, 0.375, 0.2877], ["Si", 0.125, 0.625, 0.2877], ["Si", 0.375, 0.875, 0.2877], ["Si", 0.625, 0.125, 0.2877], ["Si", 0.875, 0.375, 0.2877], ["Si", 0.625, 0.625, 0.2877], ["Si", 0.875, 0.875, 0.2877], ["Si", 0.0, 0.0, 0.2466], ["Si", 0.25, 0.25, 0.2466], ["Si", 0.0, 0.5, 0.2466], ["Si", 0.25, 0.75, 0.2466], ["Si", 0.5, 0.0, 0.2466], ["Si", 0.75, 0.25, 0.2466], ["Si", 0.5, 0.5, 0.2466], ["Si", 0.75, 0.75, 0.2466], ["Si", 0.125, 0.375, 0.2055], ["Si", 0.375, 0.125, 0.2055], ["Si", 0.125, 0.875, 0.2055], ["Si", 0.375, 0.625, 0.2055], ["Si", 0.625, 0.375, 0.2055], ["Si", 0.875, 0.125, 0.2055], ["Si", 0.625, 0.875, 0.2055], ["Si", 0.875, 0.625, 0.2055], ["Si", 0.0, 0.25, 0.1644], ["Si", 0.25, 0.0, 0.1644], ["Si", 0.0, 0.75, 0.1644], ["Si", 0.25, 0.5, 0.1644], ["Si", 0.5, 0.25, 0.1644], ["Si", 0.75, 0.0, 0.1644], ["Si", 0.5, 0.75, 0.1644], ["Si", 0.75, 0.5, 0.1644], ["Si", 0.125, 0.125, 0.1233], ["Si", 0.375, 0.375, 0.1233], ["Si", 0.125, 0.625, 0.1233], ["Si", 0.375, 0.875, 0.1233], ["Si", 0.625, 0.125, 0.1233], ["Si", 0.875, 0.375, 0.1233], ["Si", 0.625, 0.625, 0.1233], ["Si", 0.875, 0.875, 0.1233], ["Si", 0.0001, 0.9944, 0.0825], ["Si", 0.2513, 0.2513, 0.0808], ["Si", 0.9991, 0.4983, 0.0799], ["Si", 0.249, 0.7515, 0.0815], ["Si", 0.496, 0.9999, 0.082], ["Si", 0.7498, 0.2521, 0.0823], ["Si", 0.4992, 0.4973, 0.0822], ["Si", 0.7564, 0.7467, 0.0816], ["Si", 0.1279, 0.3755, 0.038], ["Si", 0.3695, 0.1212, 0.0383], ["Si", 0.1209, 0.8713, 0.0384], ["Si", 0.3721, 0.6204, 0.042], ["Si", 0.6226, 0.3741, 0.0396], ["Si", 0.8702, 0.1174, 0.0438], ["Si", 0.6281, 0.8743, 0.0441], ["Si", 0.8735, 0.6205, 0.0358], ["Si", 0.0061, 0.2282, 0.0046], ["Si", 0.2119, 0.0261, 0.9981], ["Si", 0.0279, 0.7195, 0.996], ["Si", 0.241, 0.5168, 0.9959], ["Si", 0.5244, 0.2209, 0.0007], ["Si", 0.7292, 0.0135, 0.0014], ["Si", 0.5116, 0.7391, 0.0062], ["Si", 0.7112, 0.525, 0.9968], ["Nb", 0.4718, 0.0818, 0.8448], ["N", 0.0764, 0.0065, 0.694], ["N", 0.6245, 0.1257, 0.4297], ["Nb", 0.1366, 0.3536, 0.8699], ["Nb", 0.9051, 0.3873, 0.6716], ["Nb", 0.9397, 0.5457, 0.8344], ["O", 0.9775, 0.7663, 0.9518], ["O", 0.9903, 0.2685, 0.7058], ["O", 0.615, 0.1958, 0.6593], ["O", 0.6495, 0.3763, 0.5039], ["O", 0.7357, 0.4094, 0.6763], ["N", 0.8318, 0.2364, 0.8867], ["O", 0.0388, 0.3999, 0.9151], ["O", 0.0884, 0.1811, 0.8555], ["O", 0.1291, 0.6285, 0.4261], ["O", 0.4339, 0.615, 0.682], ["O", 0.6087, 0.4718, 0.7413], ["O", 0.9923, 0.4623, 0.4601], ["O", 0.7952, 0.5579, 0.523], ["N", 0.3041, 0.408, 0.8601], ["Nb", 0.6557, 0.6125, 0.4814], ["Nb", 0.8974, 0.9058, 0.6003], ["O", 0.0788, 0.0096, 0.4473], ["Nb", 0.7245, 0.1015, 0.7664], ["O", 0.2722, 0.1754, 0.7172], ["O", 0.4132, 0.2987, 0.5423], ["Nb", 0.3839, 0.0886, 0.7497], ["Nb", 0.091, 0.8609, 0.6666], ["O", 0.6189, 0.0845, 0.8141], ["N", 0.6048, 0.635, 0.98], ["Nb", 0.6122, 0.3115, 0.705], ["O", 0.1091, 0.2042, 0.6339], ["O", 0.449, 0.3686, 0.699], ["Hf", 0.7137, 0.6343, 0.5739], ["O", 0.8657, 0.1044, 0.8012], ["Nb", 0.3912, 0.5108, 0.7295], ["O", 0.4076, 0.4518, 0.783], ["O", 0.1171, 0.5485, 0.8627], ["O", 0.247, 0.8252, 0.4502], ["O", 0.8919, 0.075, 0.5821], ["O", 0.5865, 0.6005, 0.8191], ["O", 0.4629, 0.8879, 0.82], ["Nb", 0.3815, 0.3486, 0.916], ["O", 0.4698, 0.2215, 0.8749], ["O", 0.1053, 0.1278, 0.9864], ["O", 0.2767, 0.6742, 0.7386], ["O", 0.0075, 0.3847, 0.8275], ["Hf", 0.7207, 0.8105, 0.6763], ["O", 0.4778, 0.2753, 0.9574], ["N", 0.7842, 0.9457, 0.9589], ["O", 0.8395, 0.7849, 0.5678], ["O", 0.6284, 0.1192, 0.9887], ["O", 0.7319, 0.9606, 0.6292], ["Nb", 0.6108, 0.6265, 0.9194], ["Nb", 0.1198, 0.1708, 0.6872], ["O", 0.9137, 0.9745, 0.8807], ["Nb", 0.581, 0.336, 0.5509], ["O", 0.5395, 0.8565, 0.6789], ["O", 0.8825, 0.8815, 0.4244], ["O", 0.8439, 0.5014, 0.8776], ["Nb", 0.7194, 0.1321, 0.6206], ["Nb", 0.4022, 0.7772, 0.6971], ["O", 0.4172, 0.9887, 0.4435], ["O", 0.9788, 0.7224, 0.848], ["O", 0.0655, 0.7385, 0.7059], ["Nb", 0.2529, 0.0008, 0.4623], ["O", 0.4339, 0.9776, 0.8926], ["Nb", 0.6681, 0.6066, 0.7682], ["O", 0.6262, 0.4644, 0.5837], ["Nb", 0.8685, 0.3678, 0.921], ["Nb", 0.3689, 0.7827, 0.7931], ["O", 0.3131, 0.4695, 0.9549], ["Nb", 0.2922, 0.1695, 0.5522], ["O", 0.7031, 0.7528, 0.4535], ["O", 0.2262, 0.4589, 0.7204], ["O", 0.6491, 0.1874, 0.5717], ["O", 0.5399, 0.1573, 0.739], ["O", 0.3749, 0.375, 0.4258], ["O", 0.0711, 0.5984, 0.7855], ["O", 0.2375, 0.2635, 0.9146], ["O", 0.9136, 0.2881, 0.9704], ["N", 0.3544, 0.1174, 0.8033], ["O", 0.4876, 0.6922, 0.7537], ["O", 0.3328, 0.1118, 0.5984], ["Nb", 0.1544, 0.7179, 0.8498], ["O", 0.758, 0.5122, 0.4499], ["O", 0.9641, 0.4163, 0.6199], ["O", 0.2186, 0.791, 0.8964], ["O", 0.1355, 0.2367, 0.5555], ["O", 0.1377, 0.6216, 0.9836], ["O", 0.2739, 0.0261, 0.5177], ["O", 0.7254, 0.7142, 0.7271], ["O", 0.0684, 0.8885, 0.6079], ["O", 0.3702, 0.9117, 0.7415], ["O", 0.4707, 0.7225, 0.9101], ["Nb", 0.8545, 0.8516, 0.9211], ["N", 0.7307, 0.7349, 0.9038], ["O", 0.5131, 0.5552, 0.4542], ["O", 0.7371, 0.9803, 0.7305], ["O", 0.2526, 0.1756, 0.4476], ["O", 0.7466, 0.2536, 0.7399], ["O", 0.8947, 0.3269, 0.5384], ["O", 0.7018, 0.6937, 0.6321], ["O", 0.2561, 0.9712, 0.9545], ["O", 0.9771, 0.5127, 0.7029], ["O", 0.2029, 0.8297, 0.8072], ["Hf", 0.9796, 0.2522, 0.5865], ["O", 0.8207, 0.562, 0.7912], ["Nb", 0.8509, 0.4051, 0.4881], ["Nb", 0.4314, 0.5131, 0.8377], ["Nb", 0.3597, 0.8617, 0.9245], ["O", 0.5174, 0.481, 0.8909], ["O", 0.5957, 0.6801, 0.5332], ["O", 0.7407, 0.4734, 0.9497], ["O", 0.4346, 0.8307, 0.976], ["Nb", 0.1091, 0.5916, 0.733], ["O", 0.9035, 0.8399, 0.6566], ["Nb", 0.926, 0.1267, 0.8553], ["N", 0.3309, 0.6524, 0.8327], ["O", 0.8167, 0.2734, 0.4534], ["O", 0.2683, 0.827, 0.6653], ["O", 0.8538, 0.223, 0.6386]]}, "definitions": "The barrier for holes is the channel's valence edge less the insulator's, and that for electrons is the insulator's conduction edge less the channel's. By our own rule, the glass's valence edge passes over one filled level for every 20 anions, which in oxides usually puts it 0.2 to 0.7 eV under the highest, and with nitrogen can put it further. Its conduction edge passes over up to as many empty levels that are spread over fewer than ten atoms.", "notes_on_the_results": {"why_null": "Most of this design's stacks have no gap, so charge can cross their interfaces and pin the line-up. The mean barriers are left null, as are those of each stack with no gap."}, "run_times": ["r²SCAN and HSE06 on the channel's crystal in our DFT code (8 atoms): 26 s on 16 vCPUs (Intel Xeon).", "melt, quench and vibrations of the glass with PET-MAD, 6 runs (100 atoms): 1,738 to 2,160 s each on 4 vCPUs (AMD EPYC).", "r²SCAN relaxation of the glass in our DFT code, 6 runs (100 atoms): 207 to 495 s each on 16 vCPUs (AMD EPYC, Intel Xeon).", "levels of the glass in our DFT code, once with HSE06 and twice with dielectric-dependent PBE0, 6 runs (100 atoms): 319 to 639 s each on 16 vCPUs (AMD EPYC, Intel Xeon).", "melt and quench of the insulator on the channel with PET-MAD, 10 runs (210 atoms): 904 to 1,670 s each on 16 vCPUs (AMD EPYC).", "r²SCAN relaxation of the stack in our DFT code, 10 runs (210 atoms): 156 to 419 s each on 16 vCPUs (AMD EPYC, Intel Xeon)."]}